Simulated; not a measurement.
{"formula": "Cs2Na2B10O17", "space_group": "C2/c", "property": "elastic stiffness", "method": {"name": "r²SCAN, from the stresses under strains of about 1% with the atoms relaxed, at 0 K", "program": "dft", "known_error": "In our tests of r²SCAN on semiconductors and insulators without moments, the bulk modulus was typically 6% from the measured one (167 crystals), and the shear modulus 4%, mostly too high (57)."}, "notes": ["The constants are the independent ones, in Voigt's notation, with x along a and y in the plane of a and b.", "The first three moduli are a polycrystal's, as Hill's means of Reuss's and Voigt's bounds, and they give the sound speeds and the Debye temperature. The hydrostatic bulk modulus is a single crystal's, in the limit of zero pressure. The minimum conductivity is Cahill's estimate of what vibrations alone would carry in the same solid fully disordered, at high temperature, and isn't the crystal's.", "An elastically stable crystal can still have unstable vibrations.", "The remaining notes are on the crystal's structure and ground state.", "The gap in r²SCAN is typically 20 to 30% too narrow, by our tests."], "caution": "Some of these results are doubtful; see the notes after them.", "values": {"bulk_modulus_GPa": 36.9, "shear_modulus_GPa": 24.9, "young_modulus_GPa": 61.0, "poisson_ratio": 0.22, "elastically_stable": true, "elastic_constants_GPa": {"C11": 68.8, "C12": 6.0, "C13": 29.7, "C22": 128, "C23": 17.8, "C33": 86.0, "C44": 46.0, "C55": 24.8, "C66": 12.4, "C15": -17.0, "C25": 3.8, "C35": -28.4, "C46": -11.5}, "density_g_per_cm3": 3.01, "hydrostatic_bulk_modulus_GPa": 30.4, "bulk_modulus_bounds_GPa": [30.4, 43.3], "shear_modulus_bounds_GPa": [18.0, 31.9], "universal_anisotropy_index": 4.3, "bulk_over_shear_modulus": 1.48, "young_moduli_along_x_y_z_GPa": [55.0, 117, 48.3], "linear_compressibilities_along_x_y_z_per_TPa": [14.3, 4.44, 14.1], "longitudinal_sound_speed_km_per_s": 4.82, "transverse_sound_speed_km_per_s": 2.88, "mean_sound_speed_km_per_s": 3.18, "debye_temperature_K": 411, "minimum_lattice_thermal_conductivity_W_per_m_K": 1.1}, "structure": {"cell": {"a": 21.751, "b": 6.574, "c": 11.062, "beta": 105.41}, "sites": [["Cs", "8f", 0.0616, 0.1929, 0.0977], ["Na", "8f", 0.2339, 0.0405, 0.184], ["B", "8f", 0.0558, 0.2994, 0.7381], ["B", "8f", 0.1463, 0.3204, 0.6434], ["B", "8f", 0.1566, 0.1365, 0.8523], ["B", "8f", 0.168, 0.2221, 0.4396], ["B", "8f", 0.1814, 0.4273, 0.007], ["O", "4e", 0, 0.6119, 0.25], ["O", "8f", 0.0791, 0.3621, 0.6422], ["O", "8f", 0.0853, 0.1565, 0.8226], ["O", "8f", 0.1462, 0.1761, 0.5404], ["O", "8f", 0.1733, 0.0818, 0.3533], ["O", "8f", 0.1747, 0.4825, 0.1216], ["O", "8f", 0.1818, 0.2262, 0.979], ["O", "8f", 0.1822, 0.2333, 0.7596], ["O", "8f", 0.185, 0.4222, 0.4201]], "relaxed_in": "r²SCAN", "starting_structure": "a measured one from the Crystallography Open Database"}, "ground_state": {"method": "r²SCAN", "program": "dft", "energy_above_hull_meV_per_atom": 0, "magnetic_order": "none"}, "notes_on_the_results": {"notes": ["The crystal is so anisotropic that its polycrystal's moduli are only a rough guide."]}, "run_times": {"this_property": ["r²SCAN relaxation in a fixed cell for the elastic constants, 5 runs (62 atoms, 36 k-points): from 5 s (6 steps) to 7 s (7 steps) on one H100 GPU, summing to 28 s.", "r²SCAN relaxation in a fixed cell for the elastic constants, 4 runs (62 atoms, 36 k-points): from 25 s (3 steps) to 2.4 min (7 steps) on 16 vCPUs, summing to 4.4 min.", "Together these used 71 vCPU-minutes and 28 s of an H100."]}}